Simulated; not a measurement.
{"formula": "EuMgF4", "space_group": "Cmcm", "property": "magnetocrystalline anisotropy and orbital moments", "method": {"name": "r²SCAN with spin–orbit coupling, in the projected form, by second variation, and then self-consistently", "program": "dft", "known_error": "On insulators of Gd and Eu in our tests, the results that passed our checks missed the measured anisotropy by up to 0.4 meV for each such atom. r²SCAN has no unique form for spins that can tilt. On 60 random magnets with small cells, in the DFT code but with older PAW data and coarser k-meshes, the spin–orbit part in its multicollinear form, which we trust less, differed from the projected form's by a median of 21%, and had the other sign for 6."}, "notes": ["These values belong to the calculated collinear order, which may well not be the real one, and another order would have others.", "A half-filled f shell has next to no orbital moment, so its own anisotropy is small. In our tests on gadolinium and on compounds of it and of europium, the results that passed our checks missed the measured anisotropy by up to 0.4 meV for each such atom in insulators, in r²SCAN, and by up to 1.8 in metals, in PBEsol. Semilocal functionals put europium's filled f levels too high, so where they come near the Fermi level the miss can be larger. In our tests on its compounds they mostly came so near that no result passed them.", "The anisotropy is for 0 K, and includes the dipolar energy. We haven't tested the orbital moments against measurements.", "The remaining notes are on the crystal's structure and ground state.", "A real form can lie above another if it is made at high pressure or temperature. DFT can also misrank two forms, as r²SCAN puts rutile above anatase, and hcp Co above bcc.", "r²SCAN can make the volume of a compound of divalent Eu 5% too small.", "r²SCAN puts europium's filled 4f states too high, so the real gap may be much wider than r²SCAN's.", "r²SCAN can choose the wrong magnetic order, or give one to a crystal that really has none."], "caution": "Some of these results are doubtful; see the notes after them.", "values": {"anisotropy_constant_MJ_per_m3": 0.14, "anisotropy_energy_meV_per_magnetic_atom": 0.071, "easy_axis": "a", "hard_axis": "b", "direction_is_clear_of_the_known_error": false, "spin_magnetisation_T": 1.01, "orbital_moments_μB": {"spins along a": {"Eu": 0.004}, "spins along c": {"Eu": 0.005}}}, "structure": {"cell": {"a": 4.04, "b": 14.453, "c": 5.515}, "sites": [["Eu", "4c", 0, 0.3396, 0.25], ["Mg", "4c", 0, 0.0911, 0.25], ["F", "4a", 0, 0, 0], ["F", "4c", 0, 0.5991, 0.25], ["F", "8f", 0, 0.1886, 0.0022]], "relaxed_in": "r²SCAN", "starting_structure": "a calculated one from the Materials Project"}, "ground_state": {"method": "r²SCAN", "program": "dft", "energy_above_hull_meV_per_atom": 54, "magnetic_order": "ferromagnetic", "kind_of_order_is_decided_in_this_method": false}, "notes_on_the_results": {"notes": ["Spin–orbit coupling is added to the collinear state by second variation, and then self-consistently. In r²SCAN the spin moments within atomic spheres are Eu 6.80 μB. Without spin–orbit coupling, and on a rough k-mesh, the gap is about 0.8 eV. With the coupling, the narrowest in the self-consistent runs is 0.49 eV.", "The easiest direction comes out as a. Spins along c cost 0.071 meV per magnetic atom more, and along b, the hardest, 0.315. The barrier between the first two is K = 0.142 MJ/m³. K is less than semilocal functionals can miss by for half-filled f shells, so which direction is easier isn't settled.", "In meV per magnetic atom, the energy along c less that along a is made of +0.028 from spin–orbit coupling in second variation, +0.000 from making it self-consistent and +0.043 from the dipolar fields between the atoms (without a sample's shape). Half the change in each element's spin–orbit energy is Eu +0.031, Mg +0.000, F −0.001. That splits what two elements cause together equally between them, and would add up to the first part if second order were exact.", "Orbital moments are means over a site's atoms, projected on orthogonalised (Löwdin) atomic orbitals, in second variation, and positive where parallel to the atom's spin.", "The anisotropy field 2|K|/M would be 0.353 T and the hardness 0.42, but no field, magnetic hardness or energy product is given as a value, since K's sign isn't settled.", "The dipolar part is summed over the spin density of the run without spin–orbit coupling. It leaves out each atom's field on itself, taking an atom to be all the points that lie nearest to it. With touching spheres as the atoms, it would be +0.042 meV per magnetic atom, in place of +0.043.", "In its projected form, r²SCAN sees the spin density only along the direction that is being tested, so a tilt of the spins away from that direction has no exchange field.", "The finest k-mesh has 1,080 points, with a smearing of 0.05 eV. The directions are compared by their free energies at that smearing. The PAW data and the cutoff, of 627 eV, are the defaults of the DFT code.", "The remaining notes are on the crystal's structure and ground state.", "Another structure of this formula, one built by analogy in space group Cmc2_1, lies 35 meV per atom below the crystal.", "The magnetic order is undecided, since the lowest states are too close to rank with confidence.", "The gap depends on the order: in r²SCAN and on the same k-points, another state, with opposed spins and no net moment, has a gap that is 0.21 eV wider."]}, "run_times": {"this_property": ["r²SCAN single point (12 atoms, 135 k-points, spin-polarised): 7 s on 16 vCPUs (Intel Xeon).", "NumPy and SciPy, dipolar sum over the spin density: 4 s on 16 vCPUs (Intel Xeon).", "r²SCAN single point with force-theorem magnetic anisotropy, continued from the converged state (12 atoms, 135 k-points, 1,080-point k-mesh for the non-self-consistent bands, spin-polarised): 49 s on 16 vCPUs (Intel Xeon).", "r²SCAN+SOC single point, 3 runs (12 atoms, 1,080 k-points, non-collinear): 84 to 90 s each on 16 vCPUs (Intel Xeon), summing to 4.3 min.", "Together these used 85 vCPU-minutes."]}}